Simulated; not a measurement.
{"formula": "Ni2SiO4", "space_group": "Fd-3m", "property": "relaxed structure and ground state", "method": {"name": "PBE0", "program": "dft", "in_general": "The crystal is relaxed with density functional theory in a plane-wave PAW code, using PBE0, a hybrid functional with a quarter of exact exchange, with spin. DFT starts from a learned potential's guess (PET-MAD or PET-OMat) where that lies near the starting structure, and from the starting structure too where the guess goes far. A few collinear magnetic orders are tried wherever a moment survives, and the relaxation keeps the starting symmetry unless such an order lowers it. All this is at 0 K, for perfectly ordered crystals, without zero-point energy, spin–orbit coupling, a Hubbard U or long-range dispersion forces. Here r²SCAN relaxes each crystal first and searches its magnetic orders. PBE0 then relaxes it again on a coarser k-mesh, and its energy is corrected to the usual mesh by the change that r²SCAN shows between the two. In HSE06, where we tested it, that leaves an error of about 2 meV per atom in an insulator, and up to 20 in a metal. Where both functionals give a crystal no moments and a gap of over 0.15 eV, and r²SCAN shows that the coarser mesh displaces its structure, that is corrected in the same way.", "caveats": ["Elemental Ni's magnetic order and energy are in doubt, since its d orbitals have several states. In our tests in HSE06, a ferromagnet of lower symmetry lay 0.05 eV per atom below the cubic one that was compared."]}, "notes": ["Elemental Ni's magnetic order and energy are in doubt, since its d orbitals have several states. In our tests in HSE06, a ferromagnet of lower symmetry lay 0.05 eV per atom below the cubic one that was compared."], "structure": {"origin_choice": 2, "cell": {"a": 8.043}, "sites": [["Ni", "16c", 0, 0, 0], ["Si", "8b", 0.375, 0.375, 0.375], ["O", "32e", 0.2563, 0.2563, 0.2563]], "relaxed_in": "PBE0", "starting_structure": "a measured one from the Crystallography Open Database", "before_relaxation": {"space_group": "Fd-3m", "origin_choice": 2, "cell": {"a": 8.045}, "sites": [["Ni", "16c", 0, 0, 0], ["Si", "8b", 0.375, 0.375, 0.375], ["O", "32e", 0.2561, 0.2561, 0.2561]]}}, "values": {"volume_Å3_per_atom": 9.29, "density_g_per_cm3": 5.35, "formation_energy_eV_per_atom": -2.111, "band_gap_eV": 5.73, "least_direct_gap_eV": 5.77, "magnetic_order": "antiferromagnetic", "net_spin_moment_μB_per_formula_unit": 0.0, "largest_atomic_spin_moment_μB": 1.72}, "measured": ["Measured at 293 K: a = 8.045 Å (Yamanaka, Physics and Chemistry of Minerals, 1986; COD 9005817). That crystal was made under high pressure. The relaxed volume is 0.1% smaller. In the measured cell, the relaxed fractional coordinates put every atom within 0.01 Å of its measured place."], "notes_on_the_results": {"notes": ["Relaxed Ni₂SiO₄: space group Fd-3m, 14 atoms in the primitive cell, 9.29 Å³ per atom, 5.35 g/cm³", "Neighbours: Ni has 6 O at 2.06 Å [NiO₆ octahedron]. Si has 4 O at 1.65 Å [SiO₄ tetrahedron]. O has 1 Si at 1.65 Å and 3 Ni at 2.06 Å. The shortest Ni–Ni distance is 2.84 Å, Ni–Si 3.33 Å and Si–Si 3.48 Å.", "Formation energy: −2.111 eV per atom, from fcc Ni (space group Fm-3m, antiferromagnetic in the lowest state that our search found in PBE0, unlike the real metal), Si (space group Fd-3m) and O₂ molecules.", "Magnetism: antiferromagnetic, with no net moment. Spins are opposed in 1/3 of the Ni–Ni pairs at 2.84 Å. The spins form (100) layers 2.0 Å apart, two up and two down. The moments within atomic spheres, whose radii are about 0.4 of each atom's shortest bond and so grow with it, are Ni ±1.72; O ±0.10 and ±0.04 μB. r²SCAN searched the magnetic orders from seven collinear starts, and its best with opposed spins was then relaxed in PBE0, as were parallel spins. In PBE0 it lies 1.5 meV per Ni below them. In r²SCAN itself, the best order with opposed spins lies 3.6 meV per Ni below parallel spins.", "r²SCAN had relaxed the crystal to 9.28 Å³ per atom.", "Band gap (PBE0): 5.73 eV, indirect. The least direct gap is 5.77 eV. That is in the zone of the magnetic cell, which is twice as large as the crystal's primitive cell and folds its bands. On this structure r²SCAN's gap is 2.64 eV, and its least direct gap is 2.67 eV."]}, "run_times": {"this_calculation": ["r²SCAN single point, 14 runs: from 3 s (14 atoms, 4×4×4 k-mesh, light settings) to 96 s (28 atoms, 216 k-points, spin-polarised) on 4 vCPUs, summing to 3.5 min.", "r²SCAN single point (28 atoms, 150 k-points, spin-polarised): 13 s on 16 vCPUs (AMD EPYC).", "r²SCAN relaxation, 2 runs (spin-polarised, 4 steps): 9 s (14 atoms, 4×4×4 k-mesh) and 44 s (28 atoms, 216 k-points) on 4 vCPUs.", "PBE0 single point, 3 runs (spin-polarised): from 36 s to 1.8 min (both of those: 28 atoms, 32 k-points) on 16 vCPUs, summing to 3.5 min.", "PBEsol+U single point, 2 runs (spin-polarised): 6 s (14 atoms, 3×3×3 k-mesh) and 21 s (28 atoms, 18 k-points) on 4 vCPUs (Intel Xeon Platinum 8259CL).", "PBE0 single point, 2 runs (spin-polarised): 45 s (14 atoms, 4×4×4 k-mesh) and 5.1 min (28 atoms, 32 k-points) on 16 vCPUs.", "PBE0 relaxation, 2 runs (spin-polarised): 88 s (28 atoms, 32 k-points, 4 steps) and 90 s (14 atoms, 4×4×4 k-mesh, 5 steps) on 16 vCPUs (AMD EPYC).", "r²SCAN single point with band energies, 2 runs (28 atoms, 150 k-points, spin-polarised): 18 s (bands at 6 k-points) and 35 s (bands at 44 k-points) on 16 vCPUs (AMD EPYC).", "Together these used 3.9 vCPU-hours."]}}